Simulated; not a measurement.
{"formula": "EuAgP", "space_group": "P6_3/mmc", "property": "magnetic ordering temperature, exchange couplings and magnons", "method": {"name": "r²SCAN+U (U = 5.4 eV on Eu) linear response, with a classical Monte Carlo", "program": "The DFT code and UppASD 6.0.2"}, "notes": ["These values belong to the calculated collinear order, which may well not be the real one, and another order would have others.", "The spins are turned slightly, with all the electrons free to relax, and the energy is mapped on E = −Σ J e·e over pairs of unit vectors, so a positive J favours parallel spins.", "The model leaves out anisotropy, which can hold a collinear order against a small gain.", "The Curie–Weiss temperature is much rougher than an ordering temperature, and can have the wrong sign where couplings compete.", "A coupling's neighbours are the number of such pairs that an atom of its first site has, on average.", "The remaining notes are on the crystal's structure and ground state.", "r²SCAN can make the volume of a compound of divalent Eu 5% too small.", "r²SCAN can choose the wrong magnetic order in a metal."], "caution": "Some of these results are doubtful; see the notes after them.", "values": {"curie_temperature_K": null, "mean_field_temperature_K": null, "curie_weiss_temperature_K": 5.2, "model_keeps_the_order": false, "magnon_bandwidth_meV": null, "mean_spins_with_what_they_induce_μB": {"Eu": 7.0}, "chief_couplings": [{"pair": "Eu–Eu", "distance_Å": 4.0, "neighbours": 2, "J_meV": 0.34}, {"pair": "Eu–Eu", "distance_Å": 4.38, "neighbours": 6, "J_meV": 0.45}, {"pair": "Eu–Eu", "distance_Å": 5.93, "neighbours": 12, "J_meV": -0.18}, {"pair": "Eu–Eu", "distance_Å": 7.58, "neighbours": 6, "J_meV": -0.13}, {"pair": "Eu–Eu", "distance_Å": 8.57, "neighbours": 12, "J_meV": 0.08}, {"pair": "Eu–Eu", "distance_Å": 11.03, "neighbours": 6, "J_meV": -0.03}, {"pair": "Eu–Eu", "distance_Å": 11.03, "neighbours": 6, "J_meV": 0.0}]}, "structure": {"cell": {"a": 4.375, "c": 8.009}, "sites": [["Eu", "2a", 0, 0, 0], ["Ag", "2c", "1/3", "2/3", 0.25], ["P", "2d", "1/3", "2/3", 0.75]], "relaxed_in": "r²SCAN", "starting_structure": "a measured one from the Crystallography Open Database"}, "measured": ["The measured magnetic order is ferromagnetic, from the magnetic susceptibility (Zhao et al., Journal of Materiomics, 2025).", "A real order can be non-collinear, or repeat over a longer distance than any of the few arrangements that are calculated."], "ground_state": {"method": "r²SCAN", "program": "dft", "energy_above_hull_meV_per_atom": 0, "magnetic_order": "ferromagnetic"}, "notes_on_the_results": {"notes": ["Europium's couplings are weak, so they can be sensitive to the PAW data, to the U, and to the orbitals on which that acts, which here are orthogonalised pseudo-atomic ones.", "In this calculation it is a metal.", "All of one atom's couplings add up to: Eu +1.36 meV. The model fades them out between 12 and 24 Å, and each sum is of the faded ones, though the chief couplings are given whole.", "Cooled in UppASD, the model ends in a spiral with a period of about 12 Å, 0.54 meV per spin below this order. That gain is 44.1% of the cooled state's energy. In that state the Eu–Eu pairs at 5.93 Å that are parallel in this order have a mean cosine of −0.50, and the Eu–Eu pairs at 8.57 Å that are parallel in this order have a mean cosine of −0.50.", "In a classical Monte Carlo (UppASD) the cooled state orders at 4.5 K, against 9.4 K in mean field. Since that state isn't the collinear order that was calculated, neither of its temperatures is given as a value. Couplings from small turns may not hold so far from the calculated order, so they suggest only that turning some spins would lower it.", "The response is on a k-mesh of 726 points, with a smearing of 0.1 eV.", "A metal's distant couplings converge slowly. In our test on 142 metals of up to 16 atoms, by the force theorem, a k-mesh 1.5 times as fine, with the couplings faded out by 36 Å, changed the mean-field temperature by a median 1%. It changed those stiffnesses and magnon speeds that we would give as values by a median 3%, and one in ten by over 14%, and it reversed the order's stability against small turns in 9 of the metals.", "The remaining notes are on the crystal's structure and ground state.", "r²SCAN puts europium's filled 4f states too high, which often closes a gap, and then makes its magnetic order unreliable. In that functional the crystal's electrons nearly fill whole bands, so the real one may well be a semiconductor."]}, "run_times": {"this_property": ["r²SCAN+U single point (6 atoms, 144 k-points, spin-polarised, light settings): 8 s on 4 vCPUs (AMD EPYC).", "r²SCAN+U single point with exchange couplings (6 atoms, 726 k-points, spin-polarised): 10 min on 16 vCPUs (Intel Xeon).", "UppASD, classical Heisenberg Monte Carlo temperature scan with the model's ground state (2 spins and 874 couplings per cell, supercells of some thousands of spins): 6.1 min on 2 vCPUs (AMD EPYC).", "Together these used 2.9 vCPU-hours."]}}